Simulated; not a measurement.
{"formula": "Np3Se5", "space_group": "Pnma", "property": "magnetic ordering temperature, exchange couplings and magnons", "method": {"name": "r²SCAN fit to collinear orders' energies, with a classical Monte Carlo", "program": "The DFT code and UppASD 6.0.2", "known_error": "Our tests had too few crystals with such spins to give its error."}, "notes": ["The Curie–Weiss temperature is much rougher than an ordering temperature, and can have the wrong sign where couplings compete.", "An element's sites are numbered as they come in the structure.", "The remaining notes are on the crystal's structure and ground state.", "A partly filled 5f shell has several states in r²SCAN, and a calculation can end in one that is up to 0.1 eV per atom above the lowest, with another gap and another ranking of the magnetic orders.", "The ground state's moments on neptunium are the spins alone, without the orbital moments that spin–orbit coupling brings. The real moments on neptunium, and their order, may be quite different, or they may vanish.", "r²SCAN puts the filled 5f levels of neptunium too high and the empty ones too low, so the real gap may be much wider than r²SCAN's.", "The ground state's band edges weren't searched for again with spin–orbit coupling, so its gap with that may be too wide. The ground state's two gaps alone don't show whether spin–orbit coupling has inverted the bands.", "With spin–orbit coupling a gap in r²SCAN is usually too narrow, unless the bands are inverted, so it needn't be nearer the real one than the gap without.", "r²SCAN can choose the wrong magnetic order, or give one to a crystal that really has none."], "caution": "Some of these results are doubtful; see the notes after them.", "structure": {"cell": {"a": 12.426, "b": 8.423, "c": 7.857}, "sites": [["Np", "4c", 0.0048, 0.25, 0.0617], ["Np", "8d", 0.1768, 0.4982, 0.5221], ["Se", "4c", 0.0009, 0.25, 0.4564], ["Se", "4c", 0.1868, 0.25, 0.8331], ["Se", "4c", 0.2874, 0.25, 0.3068], ["Se", "8d", 0.0971, 0.5388, 0.1671]], "relaxed_in": "r²SCAN", "starting_structure": "a measured one from the Crystallography Open Database"}, "values": {"curie_temperature_K": null}, "measured": ["The measured magnetic order is antiferromagnetic, down to 5 K, by magnetic susceptibility, on crushed single crystals (Jin et al., Inorganic Chemistry, 2011).", "The measured Néel temperature is 36 K, by magnetic susceptibility, on crushed single crystals (Jin et al., Inorganic Chemistry, 2011).", "A real order can be non-collinear, or repeat over a longer distance than any of the few arrangements that are calculated."], "ground_state": {"method": "r²SCAN", "program": "dft", "energy_above_hull_meV_per_atom": 0, "magnetic_order": "ferromagnetic"}, "notes_on_the_results": {"notes": ["Because of the f moments of Np, none of the figures below is given as a value.", "The couplings are from the energies of collinear orders, with the relaxed crystal held. 21 runs were made, in cells of up to 64 atoms, of which 1 is left out, for moments that changed their sizes or directions. The k-meshes have 16 to 24 points.", "They are fitted to E = −Σ J e·e over pairs of unit vectors, so a positive J favours parallel spins. There are 16 couplings, out to 7.2 Å, which take in those of longer bonds. Of the couplings, 4 are too small to tell from none, and taken as none. The fit misses the energies by 0.42 meV per spin, where those energies span 23 meV per spin. So large a misfit could hide weak couplings that matter, so the results are rough. The spins are Np1 3.0 and Np2 4.0 μB, by the orders' net moments. Spin–orbit coupling is left out, and the functional describes the f moments of Np badly, so what follows may be far from the truth.", "The chief couplings in meV, each with the first atom's number of such neighbours: Np2–Np2 +2.30 (1 at 4.18 Å), +1.31 (2 at 4.33 Å), +1.31 (1 at 4.41 Å), −1.21 (2 at 6.04 Å), +1.00 (2 at 6.04 Å); Np1–Np1 +3.97 (2 at 4.32 Å); Np1–Np2 +4.60 (2 at 4.50 Å), +2.57 (2 at 4.50 Å), +4.90 (2 at 4.63 Å), +1.47 (2 at 4.69 Å), +1.64 (2 at 5.19 Å), +2.02 (2 at 5.53 Å).", "All of one atom's couplings add up to: Np1 +42.4, Np2 +23.0 meV.", "In the model this order is stable against every small turn, so no spiral, canting or other order lies lower.", "In a classical Monte Carlo (UppASD) it orders at 89 K, against 121 K in mean field. The Curie–Weiss temperature is +102 K for these classical spins.", "Magnons, by UppASD's linear spin-wave theory without anisotropy: their band is 34 meV wide, and the stiffness D of ħω = Dq² is 54 meV Å², the geometric mean of three principal values that run from 46 to 69. That is an exchange stiffness A of 1.2 pJ/m.", "The fit has strong couplings of opposite signs at about 6.0 Å. They may stand in for a longer bond that it lacks, in which case its ordering temperature and magnons may be far off.", "With the same couplings, quantum spins that all had one S would have mean-field and Curie–Weiss temperatures (S + 1)/S times as large as these classical ones. But the model's moments differ in size, and if the real spins do too, no such factor holds."]}, "run_times": {"this_property": ["r²SCAN single point, 15 runs (spin-polarised): from 5.7 min to 31 min (both of those: 32 atoms, 24 k-points) on 16 vCPUs (Intel Xeon), summing to 3.6 h.", "r²SCAN single point, 6 runs (spin-polarised): from 6.2 min (32 atoms, 24 k-points) to 57 min (64 atoms, 16 k-points) on 32 vCPUs, summing to 2.2 h.", "r²SCAN single point, with its SCF unconverged, 2 runs (64 atoms, 16 k-points, spin-polarised): 24 to 29 min each on 16 vCPUs (Intel Xeon).", "UppASD, classical Heisenberg Monte Carlo temperature scan with the model's ground state and spin waves (12 spins and 84 couplings per cell, supercells of some thousands of spins): 22 s on 16 vCPUs (AMD EPYC).", "Together these used 140 vCPU-hours."]}}